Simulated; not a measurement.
{"formula": "PbWO4", "space_group": "P2_1/c", "property": "dielectric response", "method": {"name": "r²SCAN perturbation theory, at 0 K", "program": "dft", "known_error": "In our tests of r²SCAN on salts of Pb or Bi, without spin–orbit coupling, the static permittivity was typically 17% from the measured one and up to 68% (12 crystals), and no electronic permittivity under 10 was compared with a measurement."}, "notes": ["The indices and the reflectance, at normal incidence, hold well below the gap and above the vibrations, and the polarisability is by Clausius and Mossotti's relation. A single permittivity is a mean over directions, and the single index and the reflectance follow from the mean electronic permittivity. The principal indices are listed lowest first, and the birefringence is their spread.", "Tensors have x along a and y in the plane of a and b, and a Born tensor is that of the atom at its site's listed position, with a row for each direction of the field. An element's sites are numbered in the structure's order.", "The listed frequencies are harmonic, at Γ and transverse, with each degenerate set given once. Stability away from Γ wasn't calculated.", "The remaining notes are on the crystal's structure and ground state.", "In a wide-gap oxide of Ti, V, Nb, Ta, Mo or W, the gap in r²SCAN is typically 0 to 15% below the measured edge of absorption, by our tests.", "With spin–orbit coupling a gap in r²SCAN is usually too narrow, so it needn't be nearer the real one than the gap without."], "caution": "Some of these results are doubtful; see the notes after them.", "values": {"static_permittivity": 22.9, "electronic_permittivity": 4.71, "ionic_permittivity": 18.2, "refractive_index": 2.17, "principal_refractive_indices": [2.148, 2.16, 2.201], "birefringence": 0.052, "reflectance_below_the_gap": 0.136, "electronic_polarisability_Å3_per_formula_unit": 12.0, "static_permittivity_tensor": [[24.4, 0, -0.2], [0, 21.5, 0], [-0.2, 0, 22.9]], "electronic_permittivity_tensor": [[4.71, 0, -0.11], [0, 4.67, 0], [-0.11, 0, 4.75]], "born_charges_e": [{"site": "Pb", "mean": 3.61, "tensor": [[4.12, -0.5, -0.11], [-0.23, 3.16, 0.01], [-0.04, 0.27, 3.53]]}, {"site": "W", "mean": 5.9, "tensor": [[5.21, -0.19, -0.18], [0.33, 6.7, -0.16], [-0.21, -0.07, 5.78]]}, {"site": "O1", "mean": -2.15, "tensor": [[-2.76, -1.37, -0.84], [-1.2, -2.03, -0.26], [-0.95, -0.47, -1.66]]}, {"site": "O2", "mean": -2.41, "tensor": [[-2.23, 0.52, -0.18], [0.32, -2.85, -1.01], [-0.14, -0.79, -2.16]]}, {"site": "O3", "mean": -2.54, "tensor": [[-2.24, 1.35, 0.7], [1.43, -3.25, 0.6], [0.62, 0.47, -2.13]]}, {"site": "O4", "mean": -2.4, "tensor": [[-2.11, 1.03, 0.6], [1.36, -1.74, -0.45], [0.72, -0.42, -3.35]]}], "infrared_active_frequencies_cm-1": [32, 34, 60, 70, 73, 76, 85, 111, 115, 145, 159, 195, 200, 234, 246, 271, 274, 351, 352, 364, 378, 404, 411, 455, 469, 567, 569, 682, 744, 750, 751, 872, 890], "permittivity_that_each_adds": [0.07, 0.17, 0.36, 3.15, 0.4, 1.35, 3.54, 2.13, 0.01, 1.2, 0.98, 0.0, 0.02, 0.5, 0.19, 1.09, 0.19, 0.4, 0.03, 0.26, 0.01, 0.46, 0.03, 0.04, 0.01, 0.66, 0.2, 0.33, 0.02, 0.07, 0.27, 0.06, 0.01], "other_optical_frequencies_cm-1": [36, 36, 53, 67, 72, 93, 98, 101, 113, 123, 140, 157, 180, 180, 195, 201, 261, 263, 279, 283, 300, 311, 390, 422, 481, 485, 521, 526, 651, 654, 681, 692, 749, 750, 880, 884], "highest_polar_longitudinal_frequency_cm-1": 902}, "measured": ["The measured highest Raman-active phonon that isn't an LO mode is 870 cm⁻¹, by Raman scattering, on a natural sample (quoted by Yang et al., The Canadian Journal of Mineralogy and Petrology, 2023).", "A measured frequency includes anharmonicity, which a harmonic one leaves out, and a mode that the measurement doesn't see can lie higher.", "Measured on PbWO4 (I41/a): electronic permittivity 4.3 (single crystal, in the basal plane, 293 K, infrared reflectivity oscillator fit).", "Measured: refractive index 2.27 (raspite, at 589 nm).", "Measured on PbWO4 (stolzite, I41/a): size of the birefringence 0.08 (at 589 nm).", "Measured on PbWO4 (I41/a): static permittivity 21.4 (ceramic, microwave frequency)."], "structure": {"cell": {"a": 5.628, "b": 4.973, "c": 13.663, "beta": 107.93}, "sites": [["Pb", "4e", 0.1742, 0.1951, 0.1507], ["W", "4e", 0.3835, 0.2486, 0.4229], ["O", "4e", 0.0889, 0.1135, 0.353], ["O", "4e", 0.2722, 0.5416, 0.4829], ["O", "4e", 0.396, 0.0566, 0.5621], ["O", "4e", 0.4556, 0.1083, 0.814]], "relaxed_in": "r²SCAN", "starting_structure": "a measured one from the Crystallography Open Database"}, "ground_state": {"method": "r²SCAN", "program": "dft", "energy_above_hull_meV_per_atom": 0, "magnetic_order": "none"}, "notes_on_the_results": {"notes": ["The k-mesh may be coarse for the vibrations. It wasn't refined further, since a small error in their forces would change the static permittivity by under 4%.", "Of the 18.2 that the ions add to the mean permittivity, 3.54 comes from the vibration at 85 cm⁻¹ (kinetic energy 52% Pb, 33% W and 15% O), 3.15 from that at 70 cm⁻¹ (66% Pb, 22% W and 13% O) and 2.13 from that at 111 cm⁻¹ (52% Pb, 29% W and 19% O). The lowest vibration that adds 0.1 or more is at 34 cm⁻¹ (49% W, 38% Pb and 14% O), and adds 0.17. The polar vibrations' mean frequency, weighted by what each adds and taken over inverse squares, is 95 cm⁻¹.", "The lowest optical vibration's kinetic energy is 44% Pb, 43% W and 13% O, and the highest one's 97% O.", "The structure's symmetry forbids piezoelectricity."]}, "run_times": {"this_property": ["r²SCAN DFPT Γ-point phonons, permittivity and Born charges with their ground state (24 atoms, 24 k-points, further k-points of its own for the field's response): 1.9 min on 4 vCPUs (AMD EPYC 9R45)."]}}